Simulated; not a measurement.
{"formula": "Hf2TaBi", "space_group": "P4/mmm", "property": "plasma frequency and Fermi velocity", "method": {"name": "r²SCAN", "program": "The DFT code and BoltzTraP2 26.3.1", "known_error": "In our tests on 28 metals, its plasma frequencies missed the measured ones by 13% in the median and were mostly too high, most of all in the magnets Fe and FeSn, at 1.7 and 2.6 times the measured."}, "notes": ["BoltzTraP2 interpolated the bands from 220 irreducible k-points. The sums over the Fermi surface are at 300 K, without spin–orbit coupling. The plasma frequency is Drude's, unscreened. All electrons are taken to have one mean free path λ, which isn't calculated. Correlations that make electrons heavier are left out."], "structure": {"cell": {"a": 3.651, "c": 6.407}, "sites": [["Hf", "2g", 0, 0, 0.238], ["Ta", "1c", 0.5, 0.5, 0], ["Bi", "1d", 0.5, 0.5, 0.5]], "relaxed_in": "r²SCAN", "starting_structure": "a calculated one from the Alexandria database"}, "values": {"plasma_frequency_eV": 4.43, "rms_fermi_velocity_1e5_m_per_s": 5.19, "resistivity_times_mean_free_path_1e-16_ohm_m2": 13.7, "lowest_plasma_frequency_eV": 3.91, "highest_plasma_frequency_eV": 5.32, "resistivity_times_mean_free_path_along_best_axis_1e-16_ohm_m2": 10.1, "resistivity_times_mean_free_path_along_worst_axis_1e-16_ohm_m2": 16.7}, "ground_state": {"method": "r²SCAN", "program": "dft", "energy_above_hull_meV_per_atom": 72, "magnetic_order": "none"}, "notes_on_the_results": {"notes": ["The plasma frequency is 3.91 eV in the ab plane and 5.32 along c, with a root mean square of 4.43. On their own k-mesh, these sums have 0.60 states per eV and atom at the Fermi level.", "The resistivity times λ is 16.7 × 10⁻¹⁶ Ω m² in the ab plane and 10.1 along c, with a harmonic mean of 13.7."]}, "run_times": {"this_property": ["r²SCAN single point with band energies, 3 runs (4 atoms, 486 k-points): from 11 s (bands at 90 k-points) to 28 s (bands at 320 k-points) on 4 vCPUs (AMD EPYC), summing to 53 s.", "BoltzTraP2, band interpolation and Boltzmann transport, 2 runs (4 atoms, 4 bands): 5 s (90 irreducible k-points) and 5 s (220 irreducible k-points) on 4 vCPUs (AMD EPYC).", "Together these used 4.2 vCPU-minutes."]}}